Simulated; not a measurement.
{"formula": "InVO4", "space_group": "Pnc2", "property": "effective masses", "method": {"name": "r²SCAN without spin–orbit coupling or phonons, as the bare bands' conductivity masses, averaged over each edge's carriers at 300 K", "program": "The DFT code and BoltzTraP2 26.3.1"}, "notes": ["A carrier's mass is the harmonic mean over directions.", "The distance to the next band is the least at one k-point, among the states within 0.1 eV of the edge.", "Coordinates of k are in the reciprocal axes of the conventional cell.", "The remaining notes are on the crystal's structure and ground state.", "In our tests on thirteen oxides of pentavalent V, the gap in r²SCAN was from 13% narrower than the measured one to 30% wider, and more often wider."], "caution": "Some of these results are doubtful; see the notes after them.", "structure": {"cell": {"a": 4.983, "b": 4.666, "c": 5.879}, "sites": [["In", "2a", 0, 0, 0], ["V", "2b", 0.5, 0, 0.3796], ["O", "4c", 0.2053, 0.1985, 0.2897], ["O", "4c", 0.35, 0.7393, 0.057]], "relaxed_in": "r²SCAN", "starting_structure": "a calculated one from the Alexandria database"}, "values": {"electron_mass_mₑ": 3.0, "electron_masses_by_direction_mₑ": {"along c": 2.5, "along b": 2.7, "along a": 4.4}, "electron_density_of_states_mass_mₑ": 5.1, "effective_density_of_conduction_states_at_300_K_per_cm3": 2.9e+20, "conduction_bottom_at": "zone-boundary point k = (0, 0, 0.5)", "distance_to_the_next_conduction_band_eV": 0.0, "hole_mass_mₑ": 3.9, "hole_masses_by_direction_mₑ": {"along a": 2.2, "along c": 5.4, "along b": 8.1}, "hole_density_of_states_mass_mₑ": 7.1, "effective_density_of_valence_states_at_300_K_per_cm3": 4.7e+20, "valence_top_at": "near k = (0.22, 0, 0)", "distance_to_the_next_valence_band_eV": 0.05}, "ground_state": {"method": "r²SCAN", "program": "dft", "energy_above_hull_meV_per_atom": 60, "magnetic_order": "none"}, "notes_on_the_results": {"notes": ["Two bands meet at the conduction bottom, to within 5 meV.", "The remaining notes are on the crystal's structure and ground state.", "The crystal lies 60 meV per atom above another structure of this formula, a measured one (COD 2106117) in space group Cmcm."], "on_the_method": {"known_error": "We have no test on bands as narrow as its electrons' and holes', whose masses depend strongly on the functional, and whose real carriers often hop as small polarons."}}, "run_times": {"this_property": ["r²SCAN single point with band energies, 2 runs (12 atoms, 72 k-points): 8 s (bands at 2 k-points) and 16 s (bands at 75 k-points) on 4 vCPUs (AMD EPYC).", "r²SCAN single point with band energies, 4 runs (12 atoms, 72 k-points): from 10 s (bands at 277 k-points) to 17 s (bands at 320 k-points) on 16 vCPUs (AMD EPYC), summing to 51 s.", "BoltzTraP2, band interpolation and Boltzmann transport (12 atoms, 8 bands, 560 irreducible k-points): 7 s on 4 vCPUs (AMD EPYC).", "Together these used 16 vCPU-minutes."]}}